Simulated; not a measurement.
{"formula": "PtSnGe", "space_group": "F-43m", "property": "relaxed structure and formation energy", "method": {"name": "r²SCAN", "program": "our DFT code", "known_error": "On alloys and other crystals with few anions or none in our tests, it missed measured formation enthalpies by 0.05 eV per atom and volumes by 1.5% on average. Its competing phases and elements may have used any of our builds. Put on one zero, their energies agreed within 0.13 meV per atom in nine of ten, but about one magnetic run in fifty ended in another state."}, "notes": ["A learned potential took the relaxation's first steps, and DFT finished it. No distortion of lower symmetry was looked for, except any that an order of spins or orbitals brings, so the crystal may be unstable against one.", "The values with spin–orbit coupling rest on a further run, with no atom moved. All the others leave it out. In our tests on six compounds, our DFT code and VASP differed by 0.01 eV per atom on average in the coupling's effect on the formation energy.", "The hull is built from a list of measured and predicted phases of these elements, in the same method. Most of those were relaxed by a learned potential and then loosely by DFT, which in a few left the potential's cell as it was.", "In our tests the cohesive energies of 22 transition metals missed by 0.4 eV per atom on average, and a compound carries its elements' errors in proportion.", "The states at the Fermi level are averaged over about 0.1 eV.", "The formation energy is relative to fcc Pt, grey Sn and diamond Ge.", "Our list of phases has no other structure of this formula, so none was compared.", "r²SCAN puts grey tin, the reference for Sn, about 0.1 eV per atom too far below white tin, the metal (against the real difference in Mehl et al., arXiv:2010.07168). So a metal's formation energy can be about 0.1 eV too high for each Sn atom, as our fit to measured intermetallics also finds, with a wide scatter. That changes its energy above the hull only where elemental Sn is a competing phase."], "structure": {"cell": {"a": 6.267}, "sites": [["Pt", "4a", 0, 0, 0], ["Sn", "4c", 0.25, 0.25, 0.25], ["Ge", "4d", 0.75, 0.75, 0.75]], "relaxed_in": "r²SCAN", "before_relaxation": {"source": "a calculated one from the Alexandria database", "space_group": "F-43m", "cell": {"a": 6.332}, "sites": [["Pt", "4a", 0, 0, 0], ["Sn", "4c", 0.25, 0.25, 0.25], ["Ge", "4d", 0.75, 0.75, 0.75]]}}, "values": {"formation_energy_eV_per_atom": -0.324, "energy_above_hull_meV_per_atom": 81, "cohesive_energy_eV_per_atom": 4.6, "band_gap_eV": 0.0, "states_at_fermi_level_per_eV_per_atom": 0.33, "unenhanced_sommerfeld_coefficient_mJ_per_K2_per_mol_of_atoms": 0.77, "density_g_per_cm3": 10.43, "volume_Å3_per_atom": 20.51, "magnetic_order": "none", "formation_energy_with_spin_orbit_eV_per_atom": -0.309, "band_gap_with_spin_orbit_eV": 0.0, "states_at_fermi_level_with_spin_orbit_per_eV_per_atom": 0.32, "dimensions_of_bonding": 3, "is_polar": false, "nearest_neighbours_Å": {"Pt–Ge": 2.71, "Pt–Sn": 2.71}, "neighbours": {"Pt": "4 Sn at 2.71 Å and 4 Ge at 2.71 Å", "Sn": "4 Pt at 2.71 Å and 6 Ge at 3.13 Å", "Ge": "4 Pt at 2.71 Å and 6 Sn at 3.13 Å"}, "lowest_mixture_of_other_formulas": [{"formula": "PtSn", "space_group": "P6_3/mmc", "share_of_atoms": 0.667, "formation_energy_eV_per_atom": -0.607, "structure_is_from": "the Materials Project"}, {"formula": "Ge", "share_of_atoms": 0.333}], "energy_above_that_mixture_meV_per_atom": 81}, "notes_on_the_results": {"notes": ["No lower state came from starting with parallel spins."]}, "run_times": {"relaxation_and_ground_state": ["The learned potential PET-MAD, first guess at the structure, which DFT may not use (3 atoms): 11 s on 4 vCPUs (AMD EPYC).", "Our DFT code, r²SCAN single point, 4 runs (3 atoms): from 5 s (5×5×5 k-mesh, spin-polarised) to 6 s (8×8×8 k-mesh, spin-polarised, light settings) on 4 vCPUs (AMD EPYC), summing to 22 s.", "Our DFT code, r²SCAN relaxation, 2 runs (3 atoms, 4 steps): 7 s (9×9×9 k-mesh) and 15 s (15×15×15 k-mesh) on 4 vCPUs (AMD EPYC).", "Our DFT code, r²SCAN single point with band energies (3 atoms, 9×9×9 k-mesh, bands at 132 k-points): 9 s on 4 vCPUs (AMD EPYC).", "Our DFT code, r²SCAN single point with density of states (3 atoms, 13×13×13 k-mesh): 12 s on 4 vCPUs (AMD EPYC).", "Our DFT code, r²SCAN+SOC single point with density of states (3 atoms, 13×13×13 k-mesh): 8 s on 16 vCPUs (AMD EPYC).", "Together these used 7.2 vCPU-minutes."]}}